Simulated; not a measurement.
{"formula": "Sr2ScMoO6", "space_group": "P2_1/c", "property": "refractive index and optical absorption", "method": {"name": "r²SCAN+U by independent particles, moved to HSE06's gap, without excitons, local fields, phonons or spin–orbit coupling", "program": "dft", "known_error": "We have no test on magnets, and in our tests on 54 other crystals with direct gaps over 1.2 eV, it missed the refractive index measured below the gap by 3% on average."}, "notes": ["Those differ slightly, which adds to the error of any difference between the runs, and can by itself fail a check.", "In a magnet one shift for all transitions is crude, and those within an ion's own shell, which colour many such crystals, are missing.", "The onsets share the error of HSE06's gap. In our one test on a magnet of a 4d or 5d metal HSE06's gap was about 2 eV wider than the measured one, and in 44 magnetic insulators of 3d metals it missed by 0.7 eV on average.", "Coordinates of k are in the reciprocal axes of the conventional cell.", "The remaining notes are on the crystal's structure and ground state.", "The gap in r²SCAN+U may be too narrow, but a U on Mo or W can also open a gap in a crystal that is really a metal.", "r²SCAN+U can choose the wrong magnetic order, or give one to a crystal that really has none.", "A U can give moments to a compound with one d electron that really has none, as it does the metal SrVO₃, and VO₂, whose ions really pair."], "caution": "Some of these results are doubtful; see the notes after them.", "structure": {"cell": {"a": 5.652, "b": 5.655, "c": 9.889, "beta": 125.17}, "sites": [["Sr", "4e", 0.2508, 0.0213, 0.7517], ["Sc", "2a", 0, 0, 0], ["Mo", "2d", 0.5, 0, 0.5], ["O", "4e", 0.2085, 0.2055, 0.4759], ["O", "4e", 0.2591, 0.7212, 0.4725], ["O", "4e", 0.3063, 0.008, 0.255]], "relaxed_in": "r²SCAN+U (U = 2.7 eV on Mo)", "starting_structure": "a calculated one from the Alexandria database"}, "values": {"refractive_index_at_long_wavelengths": 2.28, "electronic_permittivity": 5.22, "refractive_index_at_589_nm": 1.58, "refractive_index_at_589_nm_by_polarisation": {"perpendicular to the ab plane": 1.27, "along b": 1.75, "along a": 1.78}, "birefringence_at_long_wavelengths": 0.061, "birefringence_at_589_nm": 0.509, "abbe_number": null, "onset_of_direct_absorption_at_1_per_μm_eV": 1.76, "onset_above_band_gap_eV": 0.64, "onset_of_direct_absorption_at_10_per_μm_eV": 1.85, "direct_absorption_at_589_nm_per_μm": 12, "efficiency_of_an_ideal_solar_cell_0.5_μm_thick_by_direct_absorption_percent": 12.0}, "ground_state": {"method": "r²SCAN+U", "program": "dft", "energy_above_hull_meV_per_atom": 0, "magnetic_order": "ferromagnetic"}, "notes_on_the_results": {"notes": ["Every transition is moved up by 0.39 eV, which makes the least direct gap 1.21 eV, as in HSE06. The band gap in HSE06 is 1.13 eV, and without phonons nothing is absorbed between the two.", "The transition across r²SCAN+U's least direct gap, at a point near k = (0, 0, 0.47), is weak: its Kane energy 2|p|²/m is 0.02 eV, as a mean over polarisations. Several states lie at each end, and the Kane energy is summed over those at one end. The first transition at that point whose mean Kane energy is 1 eV or more lies 2.29 eV higher.", "Direct absorption that is under 1 per μm, but can still matter in a thick piece, begins at the least direct gap of 1.21 eV.", "The polarisations' onsets lie close together: their spread, from where one reaches 1 per μm to where all do, is 0.06 eV.", "Up to 8 eV, the mean ε₂, smoothed, has peaks of 4.6 at 1.9 eV, 5.0 at 4.8 eV and 4.4 at 6.9 eV.", "Light of 589 nm lies above the direct gap, so the index there is the real part of a complex one, which we haven't tested and which can change fast with the wavelength. The mean index doesn't rise from 656 nm to 486, where it is 3.22 and 2.14, so it has no Abbe number.", "Sunlight (AM1.5G) offers 43.5 mA/cm² above the band gap of 1.13 eV, of which a film 500 nm thick on a mirror, with no reflection at its front, absorbs 16.1 by direct transitions. With only the radiative loss of a perfect absorber with that gap, a film's efficiency would be 12.0%.", "HSE06 can hold up moments and open a false gap in a compound of a 4d or 5d metal that is really a metal, as many ruthenates and molybdates are."]}, "run_times": {"this_property": ["HSE06 single point with band energies (20 atoms, 36 k-points, bands at 7 k-points, spin-polarised): 84 s on 16 vCPUs (AMD EPYC).", "PBEsol+U single point, 2 runs (20 atoms, 12 k-points, spin-polarised): 9 to 12 s each on 4 vCPUs (AMD EPYC).", "PBEsol+U search for the lowest filling of the orbitals (20 atoms, 12 k-points, spin-polarised, light settings): 1.9 min on 4 vCPUs (AMD EPYC).", "HSE06 single point with band energies (20 atoms, 36 k-points, bands at 7 k-points, spin-polarised): 6.6 min on 16 vCPUs (AMD EPYC).", "r²SCAN+U single point with independent-particle optics, 2 runs (20 atoms, 160 k-points, spin-polarised): 48 s (1 k-point for the optics, 66 empty bands) and 16 min (98 empty bands) on 16 vCPUs (AMD EPYC).", "Together these used 6.7 vCPU-hours."]}}